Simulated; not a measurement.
{"formula": "SrPt2Sb2", "space_group": "I4/mmm", "property": "relaxed structure and formation energy", "method": {"name": "r²SCAN", "program": "our DFT code", "known_error": "On compounds other than oxides and halides in our tests, it missed measured formation enthalpies by 0.06 eV per atom and volumes by 1.6% on average. Its competing phases and elements may have used any of our builds. Put on one zero, their energies agreed within 0.13 meV per atom in nine of ten, but about one magnetic run in fifty ended in another state."}, "notes": ["A learned potential took the relaxation's first steps, and DFT finished it. No distortion of lower symmetry was looked for, except any that an order of spins or orbitals brings, so the crystal may be unstable against one.", "The values with spin–orbit coupling rest on a further run, with no atom moved. All the others leave it out. In our tests on six compounds, our DFT code and VASP differed by 0.01 eV per atom on average in the coupling's effect on the formation energy.", "The hull is built from a list of measured and predicted phases of these elements, in the same method. Most of those were relaxed by a learned potential and then loosely by DFT, which in a few left the potential's cell as it was.", "In our tests the cohesive energies of 22 transition metals missed by 0.4 eV per atom on average, and a compound carries its elements' errors in proportion.", "The states at the Fermi level are averaged over about 0.1 eV.", "The formation energy is relative to fcc Sr (ferromagnetic in r²SCAN, unlike the real metal; the moments lower that metal by about 8 meV per Sr atom), fcc Pt and rhombohedral Sb."], "structure": {"cell": {"a": 4.746, "c": 10.719}, "sites": [["Sr", "2a", 0, 0, 0], ["Pt", "4d", 0, 0.5, 0.25], ["Sb", "4e", 0, 0, 0.3625]], "relaxed_in": "r²SCAN", "before_relaxation": {"source": "a guess, made by putting other elements into another crystal's structure, and relaxing or resizing it with learned potentials", "space_group": "I4/mmm", "cell": {"a": 4.721, "c": 10.82}, "sites": [["Sr", "2a", 0, 0, 0], ["Pt", "4d", 0, 0.5, 0.25], ["Sb", "4e", 0, 0, 0.3617]]}}, "values": {"formation_energy_eV_per_atom": -0.749, "energy_above_hull_meV_per_atom": 100, "cohesive_energy_eV_per_atom": 4.4, "band_gap_eV": 0.0, "states_at_fermi_level_per_eV_per_atom": 0.36, "unenhanced_sommerfeld_coefficient_mJ_per_K2_per_mol_of_atoms": 0.86, "density_g_per_cm3": 9.92, "volume_Å3_per_atom": 24.15, "magnetic_order": "none", "formation_energy_with_spin_orbit_eV_per_atom": -0.709, "band_gap_with_spin_orbit_eV": 0.0, "states_at_fermi_level_with_spin_orbit_per_eV_per_atom": 0.38, "dimensions_of_bonding": 3, "is_polar": false, "nearest_neighbours_Å": {"Pt–Sb": 2.66, "Sr–Pt": 3.58}, "neighbours": {"Sr": "8 Pt at 3.58 Å and 10 Sb (8 at 3.67 and 2 at 3.89 Å)", "Pt": "4 Sb at 2.66 Å, 4 Pt at 3.36 Å and 4 Sr at 3.58 Å", "Sb": "4 Pt at 2.66 Å, 1 Sb at 2.95 Å and 5 Sr (4 at 3.67 and 1 at 3.89 Å)"}, "lowest_mixture_of_other_formulas": [{"formula": "SrPt4Sb6", "space_group": "C2/c", "share_of_atoms": 0.508, "formation_energy_eV_per_atom": -0.691, "structure_is_by_analogy": true}, {"formula": "SrPtSb", "space_group": "I4_1md", "share_of_atoms": 0.369, "formation_energy_eV_per_atom": -1.09, "structure_is_from": "Alexandria"}, {"formula": "SrPt3", "space_group": "R-3m", "share_of_atoms": 0.123, "formation_energy_eV_per_atom": -0.782, "structure_is_from": "OQMD"}], "energy_above_that_mixture_meV_per_atom": 100}, "measured": ["Measured on SrPt2Sb2 (possible derivative of CaBe2Ge2 type, structure unresolved): Sommerfeld coefficient 1.84 mJ/(K²·mol of atoms) (polycrystal, specific heat).", "Measured on SrPt2Sb2 (phase not stated): band gap 0 eV (a metal, no gap)."], "notes_on_the_results": {"notes": ["Another structure of this formula, one built by analogy with a form of SrPd₂Sb₂, in space group P4/nmm, lies 98 meV per atom below the crystal. That structure has a formation energy of −0.847 eV per atom and 23.4 Å³ per atom, and is listed with 10 atoms in its primitive cell. On its own mesh of k-points, that structure's gap is zero in r²SCAN.", "The relaxed crystal is itself among the listed phases, one built by analogy with a form of SrNi₂Sb₂.", "No lower state came from starting with parallel spins."]}, "run_times": {"relaxation_and_ground_state": ["The learned potential PET-MAD, first guess at the structure, which DFT may not use (5 atoms): 10 s on 4 vCPUs (Intel Xeon).", "Our DFT code, r²SCAN single point, 5 runs (5 atoms): from 9 s (75 k-points, spin-polarised) to 11 s (256 k-points, spin-polarised, light settings) on 4 vCPUs (Intel Xeon), summing to 50 s.", "Our DFT code, r²SCAN relaxation (5 atoms, 400 k-points, 5 steps): 21 s on 4 vCPUs (Intel Xeon).", "Our DFT code, r²SCAN single point with band energies (5 atoms, 400 k-points, bands at 172 k-points): 31 s on 4 vCPUs (Intel Xeon).", "Our DFT code, r²SCAN single point with density of states (5 atoms, 147 k-points, 1,176-point k-mesh for the density of states): 22 s on 4 vCPUs (Intel Xeon).", "Our DFT code, r²SCAN+SOC single point with density of states (5 atoms, 147 k-points, 1,176-point k-mesh for the density of states): 8 s on 16 vCPUs (AMD EPYC).", "Together these used 11 vCPU-minutes."]}}